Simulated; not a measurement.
{"series": "Binding of Cl⁻, to give Ti(IV) with n × chloride, at a net charge of +4 − n", "what_changes": "the number of ligands, n", "about": "These values are gathered from the members' own records, and the series may have further members that aren't given here. A pair of members is compared in the methods that have both. The methods disagree on it if two put it in opposite orders, each by more than any stated margin, and it's otherwise too close to tell if one is within that margin. Signs are counted likewise. A percentage is null where the mean size is within the margin. Agreement between methods doesn't show that they're right.", "quantities": [{"quantity": "log₁₀ K of binding, with 12 outer waters", "methods_and_checks": ["Single points in def2-TZVPD and SMD water, with any CCSD(T) in a local approximation (DLPNO) and near its basis limit, on B3LYP-D4's structures and vibrations of the lowest forms that a learned potential proposed, at 25 °C. Any CCSD(T) has ωB97M-V's outer waters. All methods share their arrangements, which scatter by about 6 kJ/mol a solute, so small differences between members may be chance. Against 553 binding constants that were measured, or follow from measured constants, ωB97M-V's values with 12 outer waters were 2.5 powers of ten off on average (50% of their mean size), with a mean error of +1.8. The other methods' average misses were: PBE0-D3(BJ) 3.3, r²SCAN-D4 2.9, CCSD(T) 2.5 (on 131). Between like-charged cases that differ only in the ion or the ligand, the 2741 changes were off by 67% of their measured mean size, and 92% of the 1754 of a power of ten or more had the right sign. Within one oxidation state, the 2708 changes were off by 67% of their measured mean size, and 92% of the 1736 of a power of ten or more had the right sign. The check of ωB97M-V, whose marks were 2 powers of ten, 50% and 85%, was missed.", "The local approximation can err more for a metal's oxo ions than for other species. On seven such reactions it was within 0.04 eV of canonical CCSD(T) for four, and off by 1.0, 2.2 and 2.3 powers of ten for the rest, the last being for HMnO₄'s pKa with no outer waters, which it puts at −2.0 against the canonical −4.3 (about 50% off)."], "members": [{"member": "n = 1", "note": "[Ti(H₂O)₇]⁴⁺ + Cl⁻ ⇌ [TiCl(H₂O)₅]³⁺ + 2 H₂O.", "ωB97M-V": 5.9, "PBE0-D3(BJ)": 9.5, "r²SCAN-D4": 7.5, "CCSD(T)": 14.6}, {"member": "n = 2", "note": "[TiCl(H₂O)₅]³⁺ + Cl⁻ ⇌ [TiCl₂(H₂O)₄]²⁺ + H₂O.", "ωB97M-V": -4.9, "PBE0-D3(BJ)": -4.5, "r²SCAN-D4": -5.2, "CCSD(T)": -2.2}, {"member": "n = 3", "note": "[TiCl₂(H₂O)₄]²⁺ + Cl⁻ ⇌ [TiCl₃(H₂O)₃]⁺ + H₂O.", "ωB97M-V": 2.1, "PBE0-D3(BJ)": 1.5, "r²SCAN-D4": 1.1, "CCSD(T)": 3.8}, {"member": "n = 4", "note": "[TiCl₃(H₂O)₃]⁺ + Cl⁻ ⇌ [TiCl₄(H₂O)₂] + H₂O.", "ωB97M-V": -1.5, "PBE0-D3(BJ)": -1.1, "r²SCAN-D4": -1.8, "CCSD(T)": -0.2}, {"member": "n = 5", "note": "[TiCl₄(H₂O)₂] + Cl⁻ ⇌ [TiCl₅(H₂O)]⁻ + H₂O.", "ωB97M-V": -4.3, "PBE0-D3(BJ)": -4.4, "r²SCAN-D4": -5.2, "CCSD(T)": -3.1}, {"member": "n = 6", "note": "[TiCl₅(H₂O)]⁻ + Cl⁻ ⇌ [TiCl₆]²⁻ + H₂O.", "ωB97M-V": -4.9, "PBE0-D3(BJ)": -5.1, "r²SCAN-D4": -6.3, "CCSD(T)": -3.2}], "agreement": {"margin": 0.5, "all methods": {"on_each_member's_sign": {"agree": 5, "disagree": 0, "too_close_to_tell": 1}, "on_each_pair's_order": {"agree": 12, "disagree": 1, "too_close_to_tell": 2}}, "PBE0-D3(BJ) against ωB97M-V": {"on_each_member's_sign": {"agree": 6, "disagree": 0}, "on_each_pair's_order": {"agree": 13, "disagree": 0, "too_close_to_tell": 2}, "mean_difference": 0.583, "mean_absolute_difference_as_percent_of_the_mean_size": 22.5, "mean_absolute_difference_in_changes_between_members_as_percent_of_their_mean_size": 29.9}, "r²SCAN-D4 against ωB97M-V": {"on_each_member's_sign": {"agree": 6, "disagree": 0}, "on_each_pair's_order": {"agree": 13, "disagree": 0, "too_close_to_tell": 2}, "mean_difference": -0.383, "mean_absolute_difference_as_percent_of_the_mean_size": 23.3, "mean_absolute_difference_in_changes_between_members_as_percent_of_their_mean_size": 22.8}, "CCSD(T) against ωB97M-V": {"on_each_member's_sign": {"agree": 5, "disagree": 0, "too_close_to_tell": 1}, "on_each_pair's_order": {"agree": 12, "disagree": 1, "too_close_to_tell": 2}, "mean_difference": 2.88, "mean_absolute_difference_as_percent_of_the_mean_size": 73.3, "mean_absolute_difference_in_changes_between_members_as_percent_of_their_mean_size": 53.6}}}, {"quantity": "log₁₀ K of binding, with no outer waters", "methods_and_checks": ["Single points in def2-TZVPD and SMD water, with any CCSD(T) in a local approximation (DLPNO) and near its basis limit, on B3LYP-D4's structures and vibrations of the lowest forms that a learned potential proposed, at 25 °C. Each species' form was chosen by ωB97M-V, allowing for outer waters, and so needn't be its lowest without them, or in another method. Against 553 binding constants that were measured, or follow from measured constants, ωB97M-V's values with no outer waters were 9.3 powers of ten off on average (185% of their mean size), with a mean error of +9.3. The other methods' average misses were: PBE0-D3(BJ) 10.0, r²SCAN-D4 10.1, LC-ωPBE-D3(BJ) 10.4, CCSD(T) 9.1 (on 188). Between like-charged cases that differ only in the ion or the ligand, the 2741 changes were off by 121% of their measured mean size, and 93% of the 1754 of a power of ten or more had the right sign. Within one oxidation state, the 2708 changes were off by 120% of their measured mean size, and 93% of the 1736 of a power of ten or more had the right sign. The check of ωB97M-V, whose marks were 2 powers of ten, 50% and 85%, was missed.", "The local approximation can err more for a metal's oxo ions than for other species. On seven such reactions it was within 0.04 eV of canonical CCSD(T) for four, and off by 1.0, 2.2 and 2.3 powers of ten for the rest, the last being for HMnO₄'s pKa with no outer waters, which it puts at −2.0 against the canonical −4.3 (about 50% off)."], "members": [{"member": "n = 1", "note": "[Ti(H₂O)₇]⁴⁺ + Cl⁻ ⇌ [TiCl(H₂O)₅]³⁺ + 2 H₂O.", "ωB97M-V": 16.1, "PBE0-D3(BJ)": 18.5, "r²SCAN-D4": 17.2, "LC-ωPBE-D3(BJ)": 17.4, "CCSD(T)": 24.8}, {"member": "n = 2", "note": "[TiCl(H₂O)₅]³⁺ + Cl⁻ ⇌ [TiCl₂(H₂O)₄]²⁺ + H₂O.", "ωB97M-V": 17.0, "PBE0-D3(BJ)": 18.5, "r²SCAN-D4": 18.6, "LC-ωPBE-D3(BJ)": 17.4, "CCSD(T)": 19.7}, {"member": "n = 3", "note": "[TiCl₂(H₂O)₄]²⁺ + Cl⁻ ⇌ [TiCl₃(H₂O)₃]⁺ + H₂O.", "ωB97M-V": 15.4, "PBE0-D3(BJ)": 16.6, "r²SCAN-D4": 16.5, "LC-ωPBE-D3(BJ)": 15.9, "CCSD(T)": 17.1}, {"member": "n = 4", "note": "[TiCl₃(H₂O)₃]⁺ + Cl⁻ ⇌ [TiCl₄(H₂O)₂] + H₂O.", "ωB97M-V": 10.8, "PBE0-D3(BJ)": 11.9, "r²SCAN-D4": 11.6, "LC-ωPBE-D3(BJ)": 11.3, "CCSD(T)": 12.1}, {"member": "n = 5", "note": "[TiCl₄(H₂O)₂] + Cl⁻ ⇌ [TiCl₅(H₂O)]⁻ + H₂O.", "ωB97M-V": 5.7, "PBE0-D3(BJ)": 6.5, "r²SCAN-D4": 6.1, "LC-ωPBE-D3(BJ)": 6.1, "CCSD(T)": 6.9}, {"member": "n = 6", "note": "[TiCl₅(H₂O)]⁻ + Cl⁻ ⇌ [TiCl₆]²⁻ + H₂O.", "ωB97M-V": 2.0, "PBE0-D3(BJ)": 2.5, "r²SCAN-D4": 2.1, "LC-ωPBE-D3(BJ)": 2.3, "CCSD(T)": 3.7}], "agreement": {"margin": 0.5, "all methods": {"on_each_member's_sign": {"agree": 6, "disagree": 0}, "on_each_pair's_order": {"agree": 14, "disagree": 1}}, "PBE0-D3(BJ) against ωB97M-V": {"on_each_member's_sign": {"agree": 6, "disagree": 0}, "on_each_pair's_order": {"agree": 14, "disagree": 0, "too_close_to_tell": 1}, "mean_difference": 1.25, "mean_absolute_difference_as_percent_of_the_mean_size": 11.2, "mean_absolute_difference_in_changes_between_members_as_percent_of_their_mean_size": 10.6}, "r²SCAN-D4 against ωB97M-V": {"on_each_member's_sign": {"agree": 6, "disagree": 0}, "on_each_pair's_order": {"agree": 15, "disagree": 0}, "mean_difference": 0.85, "mean_absolute_difference_as_percent_of_the_mean_size": 7.6, "mean_absolute_difference_in_changes_between_members_as_percent_of_their_mean_size": 8.9}, "LC-ωPBE-D3(BJ) against ωB97M-V": {"on_each_member's_sign": {"agree": 6, "disagree": 0}, "on_each_pair's_order": {"agree": 14, "disagree": 0, "too_close_to_tell": 1}, "mean_difference": 0.567, "mean_absolute_difference_as_percent_of_the_mean_size": 5.1, "mean_absolute_difference_in_changes_between_members_as_percent_of_their_mean_size": 4.9}, "CCSD(T) against ωB97M-V": {"on_each_member's_sign": {"agree": 6, "disagree": 0}, "on_each_pair's_order": {"agree": 14, "disagree": 1}, "mean_difference": 2.88, "mean_absolute_difference_as_percent_of_the_mean_size": 25.8, "mean_absolute_difference_in_changes_between_members_as_percent_of_their_mean_size": 37.6}}}, {"quantity": "the product's shortest bond from the centre to that ligand, in Å", "methods_and_checks": ["B3LYP-D4 in C-PCM water, with no outer waters. Each species' form was chosen by ωB97M-V, allowing for outer waters, and so needn't be its lowest without them, or in another method."], "members": [{"member": "n = 1", "note": "In [TiCl(H₂O)₅]³⁺.", "B3LYP-D4": 2.193}, {"member": "n = 2", "note": "In [TiCl₂(H₂O)₄]²⁺.", "B3LYP-D4": 2.21}, {"member": "n = 3", "note": "In [TiCl₃(H₂O)₃]⁺.", "B3LYP-D4": 2.238}, {"member": "n = 4", "note": "In [TiCl₄(H₂O)₂].", "B3LYP-D4": 2.249}, {"member": "n = 5", "note": "In [TiCl₅(H₂O)]⁻.", "B3LYP-D4": 2.268}, {"member": "n = 6", "note": "In [TiCl₆]²⁻.", "B3LYP-D4": 2.374}]}]}